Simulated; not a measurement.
{"formula": "Sc2Fe3Si", "space_group": "P6_3/mmc", "property": "vacancy", "of": {"defect": "Si vacancy", "charge": 0}, "method": {"name": "r²SCAN supercell, relaxed in a fixed cell", "program": "dft", "known_error": "In 25 pure metals the vacancy's energy was 0.3 eV from the measured one on average and up to 1.1 eV off; no alloy or metallic compound was checked, and of magnetic compounds only two oxides, whose O vacancies were 0.3 and 0.9 eV too high."}, "notes": ["It is in an antiferromagnetic supercell of 48 atoms that repeats every 9.5 Å.", "In the compound the chemical potential of Si is at most its element's, and wherever it is lower, the vacancy costs less by as much.", "The remaining notes are on the crystal's structure and ground state.", "r²SCAN can give a metal moments that are too large, or that the real one lacks, and can choose the wrong order."], "structure": {"cell": {"a": 4.994, "c": 8.051}, "sites": [["Sc", "4f", "1/3", "2/3", 0.0607], ["Fe", "6h", 0.8297, 0.6594, 0.25], ["Si", "2a", 0, 0, 0]], "relaxed_in": "r²SCAN", "starting_structure": "a calculated one from the Materials Project"}, "values": {"formation_energy_with_its_atom_put_in_its_element_eV": 4.13, "the_same_with_no_atom_moved_eV": 4.16, "element_as": "Si (space group Fd-3m)", "change_of_net_moment_muB": 0.0}, "ground_state": {"method": "r²SCAN", "program": "dft", "energy_above_hull_meV_per_atom": 0, "magnetic_order": "antiferromagnetic"}, "notes_on_the_results": {"notes": ["Relaxing moves the nearest atoms: 6 Fe by 0.02 Å outwards; 6 Sc by 0.02 Å outwards.", "A learned potential (PET-OMat) gave DFT its first guess, and found no other low minimum by pushing the atoms around this vacancy."]}, "run_times": {"this_property": ["The learned potential PET-OMat, relaxations of a supercell with a vacancy (47 atoms, 1 defect position): 27 s on 16 vCPUs (AMD EPYC).", "r²SCAN relaxation in a fixed cell, 2 runs (3×3×3 k-mesh, spin-polarised, 4 steps): 84 s (48 atoms) and 86 s (47 atoms) on 16 vCPUs (AMD EPYC).", "r²SCAN single point, 3 runs (spin-polarised): from 34 s (12 atoms, 864 k-points) to 4.3 min (47 atoms, 6×6×6 k-mesh) on 16 vCPUs (AMD EPYC), summing to 5.8 min.", "r²SCAN single point (12 atoms, 108 k-points, spin-polarised): 25 s on 4 vCPUs (AMD EPYC).", "Together these used 2.4 vCPU-hours.", "Its runs, timed or not, include those on the perfect crystal, but not any shared ones behind its element's energy."]}}